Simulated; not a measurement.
{"subject": "Diffusion of one Nb adatom at a close-packed step of fcc Co(100)", "series": ["Adatoms at a close-packed step of fcc Co(100), in which the adatom changes", "Nb adatoms at a close-packed step of metals' fcc (100) faces, in which the substrate's metal changes"], "substrate": "The cell has Co₈₀ and one adatom, in 10.06 × 11.52 Å at 84°, and is 23.1 Å high. It was cut from the fcc crystal (a = 3.557 Å in RPBE), with close-packed rows along x, and its lowest 40 atoms are held. The slab is the vicinal (9 1 1) face, whose straight steps have no kinks and lie only four or five rows apart. In RPBE the slab's moments of over 0.3 μB are all parallel. The clean slab was relaxed in each semilocal method, also from one random shake, which found nothing lower by over 0.02 eV. No other reconstruction was tried, whatever the real face does.", "method": {"RPBE": "Plane-wave PAW in the DFT code, with a cutoff of 420 eV (the middle of a smooth one), 3 × 3 k-points centred on Γ, Gaussian smearing of 0.15 eV extrapolated to zero, and a dipole correction. Spin is collinear, with a free moment. Each site and saddle is converged to 0.03 eV/Å on DFT's own forces, and each saddle's DFT curvature along its path is negative or nearly zero, unless a doubt says otherwise. Forces had an SCF tolerance of 1e-6 eV an atom, which is looser than the default. Each energy had the default, and the program's search for lower electronic states. In a magnetic slab that search keeps the order of the slab's moments.", "r²SCAN+rVV10": "Converged in the same way at its own lattice constant (-1.5%), with a cutoff of 510 eV. Its points began at RPBE's, and it had no search of its own for other sites or paths.", "search": "The learned potential PET-OMat-S v1.0.0, corrected to this case's 71 RPBE points, proposed the structures. From 18 unlike places it found 4 sites and traced 6 paths between sites, and 1 exchange with one surface atom, of which DFT followed the lowest if it came within about 0.6 eV of the hops. Every energy here is DFT's, but which sites a saddle joins, and the stability of each point in other directions, rest on that corrected potential.", "left_out": "The energies have no zero-point or thermal part, and no spin–orbit coupling. The cell is neutral, and the surface has no defects but those named."}, "known_errors": ["Against 5 measured barriers along steps, r²SCAN+rVV10's median error is 35% (0.27 eV), and against 10 measured Ehrlich–Schwoebel barriers it is 0.15 eV (120% of their mean size), with 0.68 eV the worst. PBEsol's are 39% and 136%, and RPBE's 30% and 98%. Always guessing the median measured value would err by 18% and 0.05 eV (44%), so both miss our marks. It was noticed afterwards that one measured descent probably counts from a trap at the step's brink. Counted so, r²SCAN+rVV10's median error falls to 0.10 eV (85%), which still misses. Real steps have kinks, at which descent can be easier. On flat faces, mostly of metals, r²SCAN+rVV10's barriers have a median error of 26% against 87 measurements, which misses our mark of 20%.", "Against 26 measured adsorption energies of metal atoms, nearly all on metals, r²SCAN+rVV10's median error is 26% (0.53 eV; always guessing the measured median gives 15%), and it binds too strongly in 21. That misses our mark of 10%.", "A harder search from other starts, begun on another potential, was made for 7 random cases of this sort (1 slower one had not ended, and may do worse). It changed none of 27 barriers by over 0.03 eV, and 1 more had a value in only one of the searches. Rearranged structures are only met by chance, and it met one over 0.1 eV below the usual search's lowest in none of those cases.", "In 4 random cases at steps, one more layer with a finer k-mesh and more vacuum changed barriers by a mean of 0.02 eV (4% of their mean size) and at most 0.05 eV, and adsorption energies by a mean of 0.01 eV (1% or less of their mean size) and at most 0.01 eV. It changed one case's Ehrlich–Schwoebel barriers by more, from +0.09 to -0.06 eV by a hop, and from -0.07 to -0.16 by exchange. Wider terraces weren't tried. "], "meanings": "An adsorption energy is from the clean slab and the free atom, and is negative where the atom binds. The terrace's hop runs along the step, between the first and second rows behind the edge's own. A barrier for descending counts from the lowest site at the brink, or from the terrace's if the brink has none. An Ehrlich–Schwoebel barrier is the descent's saddle less that of the terrace's hop. In an exchange the adatom takes the place of an atom of the edge, and pushes it out to the step's foot. Exchange on the terrace and along the foot isn't covered, though on some (100) faces it is the terrace's easier move.", "doubts": ["Some of these results are doubtful; see the notes after them."], "energies_eV": {"barrier for hopping on the terrace": {"RPBE": 0.577, "r²SCAN+rVV10": 0.423}, "barrier for hopping along the step's foot": {"RPBE": 0.24, "r²SCAN+rVV10": 0.222}, "barrier for descending by a hop": {"RPBE": 1.159, "r²SCAN+rVV10": 0.851}, "Ehrlich–Schwoebel barrier, by a hop": {"RPBE": 0.715, "r²SCAN+rVV10": 0.45}, "barrier for descending by exchange": {"RPBE": 0.533, "r²SCAN+rVV10": 0.446}, "Ehrlich–Schwoebel barrier, by exchange": {"RPBE": 0.088, "r²SCAN+rVV10": 0.044}, "energy at the step's foot, from the terrace": {"RPBE": -0.44, "r²SCAN+rVV10": -0.828}, "adsorption energy at the step's foot": {"RPBE": -5.845, "r²SCAN+rVV10": -5.825}, "adsorption energy in the rearranged structure": {"RPBE": -5.899}}, "rates_per_second": {"about": "At 25, 100, 250 and 400 °C, for crossing one copy of that saddle from the site that its barrier counts from, by transition-state theory with no tunnelling or recrossing. Every method takes RPBE's prefactors, which treat the adatom alone, on a held slab, as a quantum harmonic oscillator. The prefactors haven't been checked against measurements, and an error of 0.1 eV in a barrier changes a rate 49-fold at 25 °C and 5.6-fold at 400 °C.", "hopping on the terrace": {"prefactor": "1.7e12, 1.7e12, 1.7e12, 1.8e12 (from vibrations of 2.5, 2.6 and 5.5 THz at the site, and 3.6 and 5.8 THz across the saddle)", "RPBE": "3.1e2, 2.8e4, 4.8e6, 8.4e7", "r²SCAN+rVV10": "1.2e5, 3.4e6, 1.5e8, 1.2e9"}, "hopping along the step's foot": {"prefactor": "2.1e12, 2.1e12, 2.1e12, 2.1e12 (from vibrations of 2.2, 2.6 and 5.2 THz at the site, and 2.5 and 5.6 THz across the saddle)", "RPBE": "1.9e8, 1.2e9, 1.0e10, 3.4e10", "r²SCAN+rVV10": "3.7e8, 2.1e9, 1.5e10, 4.6e10"}, "descending by a hop": {"prefactor": "1.9e12, 1.9e12, 1.9e12, 1.9e12 (from vibrations of 2.4, 2.6 and 5.5 THz at the site, and 3.5 and 5.1 THz across the saddle)", "RPBE": "5.0e-8, 4.3e-4, 1.3e1, 4.1e3", "r²SCAN+rVV10": "8.0e-3, 6.2e0, 1.2e4, 8.3e5"}, "descending by exchange": {"prefactor": "1.7e12, 1.7e12, 1.7e12, 1.8e12 (assumed to be that for hopping on the terrace, so these rates may be tenfold off or more)", "RPBE": "1.7e3, 1.1e5, 1.3e7, 1.8e8", "r²SCAN+rVV10": "5.0e4, 1.7e6, 8.8e7, 8.0e8"}}, "sites_and_saddles_in_RPBE": {"terrace site": {"nearest_neighbours_A": "2 Co at 2.37, 2 Co at 2.39", "distance_beyond_the_edge's_row_A": -3.74, "height_over_the_edge's_row_A": 1.62, "most_displaced_atom_of_the_slab": "Co, by 0.04 Å", "adatom's_Bader_charge_e": 0.67, "adatom's_Hirshfeld_moment_muB_along_the_top_layer's": -1.09, "change_in_the_work_function_eV": -0.53, "atoms_around_the_adatom_A": "Nb 0.00 0.00 0.00; Co 1.28 -1.01 -1.72; Co -1.28 -1.01 -1.72; Co -1.28 1.51 -1.33; Co 1.28 1.51 -1.34; Co 0.00 0.51 -3.23; Co 0.00 -1.96 -3.63; Co -2.52 0.52 -3.26; Co 2.52 0.52 -3.26; Co 0.00 3.00 -2.86"}, "saddle on the terrace": {"energy_over_the_terrace_site_eV": 0.577, "nearest_neighbours_A": "1 Co at 2.16, 1 Co at 2.17", "distance_beyond_the_edge's_row_A": -3.72, "height_over_the_edge's_row_A": 1.64, "most_displaced_atom_of_the_slab": "Co, by 0.15 Å", "adatom's_Bader_charge_e": 0.68, "adatom's_Hirshfeld_moment_muB_along_the_top_layer's": -1.05, "change_in_the_work_function_eV": -0.5, "adatom's_rough_share_of_the_motion_along_the_path": 0.95, "atoms_around_the_adatom_A": "Nb 0.00 0.00 0.00; Co 0.00 -1.09 -1.87; Co 0.00 1.60 -1.47; Co -2.46 1.46 -1.34; Co 2.46 1.45 -1.34; Co -2.47 -0.98 -1.72; Co 2.47 -0.99 -1.72; Co -1.28 0.51 -3.30; Co 1.28 0.50 -3.30; Co 0.00 3.95 -1.06; Co 0.01 -3.50 -2.18"}, "site at the brink": {"energy_over_the_terrace_site_eV": 0.133, "nearest_neighbours_A": "1 Co at 2.36, 1 Co at 2.37, 2 Co at 2.41", "distance_beyond_the_edge's_row_A": -1.26, "height_over_the_edge's_row_A": 1.64, "most_displaced_atom_of_the_slab": "Co, by 0.04 Å", "adatom's_Bader_charge_e": 0.65, "adatom's_Hirshfeld_moment_muB_along_the_top_layer's": -1.18, "change_in_the_work_function_eV": -0.58, "atoms_around_the_adatom_A": "Nb 0.00 0.00 0.00; Co -1.28 -0.96 -1.75; Co 1.28 -0.96 -1.74; Co 1.25 1.50 -1.41; Co -1.25 1.50 -1.41; Co 0.00 0.55 -3.25; Co 0.00 -1.92 -3.66; Co 2.52 0.55 -3.27; Co -2.53 0.55 -3.27; Co 0.00 3.08 -2.81"}, "saddle of the descent by a hop": {"energy_over_the_terrace_site_eV": 1.293, "nearest_neighbours_A": "2 Co at 2.15", "distance_beyond_the_edge's_row_A": 0.56, "height_over_the_edge's_row_A": 1.53, "most_displaced_atom_of_the_slab": "Co, by 0.12 Å", "adatom's_Bader_charge_e": 0.61, "adatom's_Hirshfeld_moment_muB_along_the_top_layer's": -1.38, "change_in_the_work_function_eV": -0.65, "adatom's_rough_share_of_the_motion_along_the_path": 0.89, "atoms_around_the_adatom_A": "Nb 0.00 0.00 0.00; Co 1.36 -0.32 -1.64; Co -1.36 -0.31 -1.64; Co 0.00 1.29 -2.91; Co -1.25 -2.73 -1.92; Co 1.25 -2.74 -1.92; Co 0.00 -1.29 -3.48; Co 3.76 -0.34 -1.59; Co -3.76 -0.34 -1.59; Co 2.54 1.26 -3.04; Co -2.55 1.26 -3.04"}, "saddle of the descent by exchange": {"energy_over_the_terrace_site_eV": 0.666, "nearest_neighbours_A": "1 Co at 2.20, 1 Co at 2.21", "distance_beyond_the_edge's_row_A": -0.99, "height_over_the_edge's_row_A": 1.06, "most_displaced_atom_of_the_slab": "Co, by 0.99 Å, with its neighbours 1 Nb at 2.21, 2 Co at 2.30 Å", "adatom's_Bader_charge_e": 0.75, "adatom's_Hirshfeld_moment_muB_along_the_top_layer's": -0.83, "change_in_the_work_function_eV": -0.31, "adatom's_rough_share_of_the_motion_along_the_path": 0.22, "atoms_around_the_adatom_A": "Nb 0.00 0.00 0.00; Co 0.02 -1.77 -1.30; Co 0.00 2.10 -0.67; Co 2.44 1.18 -0.84; Co -2.45 1.21 -0.84; Co -1.17 0.22 -2.62; Co 1.22 0.16 -2.66; Co -2.46 -1.24 -1.18; Co 2.50 -1.25 -1.17; Co 1.34 2.66 -2.46; Co -1.35 2.78 -2.40; Co -1.28 -2.31 -3.18; Co 1.30 -2.32 -3.19"}, "site at the step's foot": {"energy_over_the_terrace_site_eV": -0.44, "nearest_neighbours_A": "3 Co at 2.42, 1 Co at 2.43, 1 Co at 2.61", "distance_beyond_the_edge's_row_A": 2.61, "height_over_the_edge's_row_A": -0.05, "most_displaced_atom_of_the_slab": "Co, by 0.04 Å", "adatom's_Bader_charge_e": 0.77, "adatom's_Hirshfeld_moment_muB_along_the_top_layer's": -1.0, "change_in_the_work_function_eV": -0.32, "atoms_around_the_adatom_A": "Nb 0.00 0.00 0.00; Co -1.27 1.47 -1.45; Co 1.28 1.46 -1.46; Co -1.29 -1.04 -1.77; Co 1.29 -1.04 -1.78; Co 0.00 -2.59 -0.33; Co 0.00 0.47 -3.35; Co -2.50 -2.57 -0.33; Co 2.51 -2.57 -0.33; Co 0.00 2.96 -2.97"}, "saddle along the step's foot": {"energy_over_the_terrace_site_eV": -0.2, "nearest_neighbours_A": "1 Co at 2.23, 1 Co at 2.44, 1 Co at 2.50, 1 Co at 2.53", "distance_beyond_the_edge's_row_A": 2.2, "height_over_the_edge's_row_A": 0.15, "most_displaced_atom_of_the_slab": "Co, by 0.24 Å", "adatom's_Bader_charge_e": 0.74, "adatom's_Hirshfeld_moment_muB_along_the_top_layer's": -1.04, "change_in_the_work_function_eV": -0.24, "adatom's_rough_share_of_the_motion_along_the_path": 0.85, "atoms_around_the_adatom_A": "Nb 0.00 0.00 0.00; Co -0.03 -0.61 -2.15; Co -0.03 1.83 -1.61; Co 1.25 -2.11 -0.46; Co -1.29 -2.13 -0.46; Co 2.46 -0.55 -1.84; Co -2.51 -0.56 -1.84; Co 2.45 1.90 -1.57; Co -2.51 1.90 -1.57; Co 1.26 0.92 -3.52; Co -1.31 0.92 -3.52; Co -0.03 -3.10 -2.32"}, "rearranged structure": {"energy_over_the_terrace_site_eV": -0.493, "nearest_neighbours_A": "1 Co at 2.52, 1 Co at 2.53, 1 Co at 2.55, 1 Co at 2.56, 1 Co at 2.58, 1 Co at 2.61, 1 Co at 2.64", "distance_beyond_the_edge's_row_A": -0.04, "height_over_the_edge's_row_A": 0.2, "most_displaced_atom_of_the_slab": "Co, by 2.44 Å, with its neighbours 1 Co at 2.34, 1 Co at 2.48, 1 Co at 2.49, 1 Co at 2.50, 2 Co at 2.51, 2 Co at 2.52, 1 Co at 2.54, 1 Nb at 2.58, 1 Co at 2.58 Å", "adatom's_Bader_charge_e": 0.84, "adatom's_Hirshfeld_moment_muB_along_the_top_layer's": -0.98, "change_in_the_work_function_eV": -0.14, "atoms_around_the_adatom_A": "Nb 0.00 0.00 0.00; Co 1.22 -0.88 -2.02; Co -0.03 -2.47 -0.55; Co -1.28 -0.88 -2.03; Co 2.55 0.12 -0.17; Co 1.20 1.61 -1.62; Co -2.60 0.10 -0.20; Co -1.31 1.63 -1.61; Co 2.45 -2.34 -0.50; Co -2.51 -2.33 -0.50; Co 2.45 2.57 0.11; Co -0.04 0.65 -3.58"}}, "clean_surface": {"work_function_eV": {"RPBE": 4.29, "r²SCAN+rVV10": 4.43}, "largest_Hirshfeld_moment_of_an_atom_muB": {"RPBE": 1.94, "r²SCAN+rVV10": 1.98}}, "free_atom": {"moment_muB": {"RPBE": 5.0, "r²SCAN+rVV10": 5.0}}, "notes_on_the_results": {"doubts": ["The search met a structure in which the atom has gone beneath the surface, or displaced or reacted with its atoms, and which is 0.05 eV lower in RPBE. So any barriers are those of a metastable adatom, and the barrier to that structure, which wasn't calculated, may be lower."]}, "run_times": ["r²SCAN+rVV10 relaxation of a bulk metal in the DFT code (1 atoms): 13 s on 8 vCPUs (AMD EPYC).", "r²SCAN+rVV10 relaxation of a clean slab (80 atoms): 1,008 s on 16 vCPUs (AMD EPYC).", "RPBE relaxation of a bulk metal in the DFT code (1 atoms): 6 s on 8 vCPUs (AMD EPYC).", "RPBE relaxation of a clean slab, 2 runs (80 atoms): 89 to 420 s each on 16 vCPUs (AMD EPYC, Intel Xeon).", "search for sites and paths on the learned potential PET-OMat-S v1.0.0 (81 atoms): 448 s on 8 vCPUs (AMD EPYC).", "RPBE single points that steer the search in the DFT code, 8 runs (81 atoms): 16 to 33 s each on one H100.", "search for sites and paths on the learned potential PET-OMat-S v1.0.0, corrected to the DFT points so far, 4 runs (81 atoms): 244 to 669 s each on 8 vCPUs (AMD EPYC, Intel Xeon).", "RPBE points that settle a minimum, and its search for lower states, in the DFT code, 4 runs (81 atoms): 34 to 43 s each on one H100.", "RPBE points that settle a saddle, and its search for lower states, in the DFT code, 7 runs (81 atoms): 44 to 188 s each on one H100.", "RPBE single point of a clean slab, with the search for lower states, in the DFT code (80 atoms): 527 s on 16 vCPUs (Intel Xeon).", "RPBE states of a free atom in the DFT code (1 atoms): 17 s on 8 vCPUs (AMD EPYC).", "RPBE single points for the adatom's vibrations in the DFT code, 6 runs (81 atoms): 32 to 45 s each on one H100.", "r²SCAN+rVV10 single point of a clean slab, with the search for lower states, in the DFT code (80 atoms): 1,203 s on 16 vCPUs (AMD EPYC 9755).", "r²SCAN+rVV10 states of a free atom in the DFT code (1 atoms): 89 s on 8 vCPUs (AMD EPYC).", "r²SCAN+rVV10 points that settle a minimum, and its search for lower states, in the DFT code, 3 runs (81 atoms): 90 to 120 s each on one H100.", "r²SCAN+rVV10 points that settle a saddle, and its search for lower states, in the DFT code, 5 runs (81 atoms): 77 to 306 s each on one H100."]}